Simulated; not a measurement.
{"formula": "ZrCo2Pt", "space_group": "P4/mmm", "property": "magnetic ordering temperature, exchange couplings and magnons", "method": {"name": "r²SCAN linear response, with a classical Monte Carlo", "program": "The DFT code and UppASD 6.0.2"}, "notes": ["The spins are turned slightly, with all the electrons free to relax, and the energy is mapped on E = −Σ J e·e over pairs of unit vectors, so a positive J favours parallel spins.", "The Curie–Weiss temperature is much rougher than an ordering temperature, and can have the wrong sign where couplings compete.", "A coupling's neighbours are the number of such pairs that an atom of its first site has, on average.", "The values leave out spin–orbit coupling.", "The remaining notes are on the crystal's structure and ground state.", "r²SCAN puts the magnetic metals Cr, Fe and Co too low in energy beside many of their compounds, so one that has been made can seem unstable, most of all where that element is among its competing phases.", "r²SCAN can give a metal moments that are too large, or that the real one lacks, and can choose the wrong order."], "caution": "Some of these results are doubtful; see the notes after them.", "structure": {"cell": {"a": 3.844, "c": 3.86}, "sites": [["Zr", "1a", 0, 0, 0], ["Co", "2e", 0, 0.5, 0.5], ["Pt", "1c", 0.5, 0.5, 0]], "relaxed_in": "r²SCAN", "starting_structure": "a calculated one from the Alexandria database"}, "values": {"curie_temperature_K": 399, "mean_field_temperature_K": 662, "curie_weiss_temperature_K": 662, "model_keeps_the_order": true, "magnon_bandwidth_meV": 691, "spin_wave_stiffness_meV_Å2": 251, "exchange_stiffness_pJ_per_m": 3.2, "mean_spins_with_what_they_induce_μB": {"Co": 0.91}, "chief_couplings": [{"pair": "Co–Co", "distance_Å": 2.72, "neighbours": 4, "J_meV": 33.5}, {"pair": "Co–Co", "distance_Å": 3.84, "neighbours": 2, "J_meV": 13.1}, {"pair": "Co–Co", "distance_Å": 3.84, "neighbours": 2, "J_meV": 3.2}, {"pair": "Co–Co", "distance_Å": 3.86, "neighbours": 2, "J_meV": 11.9}, {"pair": "Co–Co", "distance_Å": 4.72, "neighbours": 8, "J_meV": 3.4}, {"pair": "Co–Co", "distance_Å": 5.44, "neighbours": 4, "J_meV": -11.0}, {"pair": "Co–Co", "distance_Å": 5.44, "neighbours": 4, "J_meV": -2.3}, {"pair": "Co–Co", "distance_Å": 5.44, "neighbours": 4, "J_meV": 1.5}, {"pair": "Co–Co", "distance_Å": 6.67, "neighbours": 8, "J_meV": 1.0}]}, "ground_state": {"method": "r²SCAN", "program": "dft", "energy_above_hull_meV_per_atom": 151, "magnetic_order": "ferromagnetic"}, "notes_on_the_results": {"notes": ["In this calculation it is a metal. The moments on Zr (0.45 μB) and Pt (0.16 μB) count as induced, and not as spins. Induced moments are by Hirshfeld's partitioning.", "All of one atom's couplings add up to: Co +171 meV. The model fades them out between 12 and 24 Å, and each sum is of the faded ones, though the chief couplings are given whole.", "In the model this order is stable against every small turn, so no spiral, canting or other order lies lower.", "Moments this small change their size as they turn, which the model leaves out, so the temperatures may be wrong by a factor of two or more. Couplings that oppose this order cancel 31% of those that favour it. The Monte Carlo's figure is sensitive to errors in that share.", "The magnons are from linear spin-wave theory without anisotropy. Their stiffness is the geometric mean of three principal values that run from 77 to 450 meV Å². The higher magnons would be broadened by the electrons' spin flips. The model holds these small moments at a fixed size, so its magnons may be far off.", "The response is on a k-mesh of 1,458 points, with a smearing of 0.1 eV.", "A metal's distant couplings converge slowly. In our test on 142 metals of up to 16 atoms, by the force theorem, a k-mesh 1.5 times as fine, with the couplings faded out by 36 Å, changed the mean-field temperature by a median 1%. It changed those stiffnesses and magnon speeds that we would give as values by a median 3%, and one in ten by over 14%, and it reversed the order's stability against small turns in 9 of the metals."]}, "run_times": {"this_property": ["r²SCAN single point (4 atoms, 250 k-points, spin-polarised, light settings): 11 s on 4 vCPUs (Intel Xeon).", "r²SCAN single point with exchange couplings (4 atoms, 1,458 k-points, spin-polarised): 6.9 min on 4 vCPUs (Intel Xeon).", "UppASD, classical Heisenberg Monte Carlo temperature scan with the model's ground state and spin waves (2 spins and 2,044 couplings per cell, supercells of some thousands of spins): 6.2 min on 4 vCPUs (AMD EPYC).", "Together these used 53 vCPU-minutes."]}}